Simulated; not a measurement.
{"formula": "V5SiC2", "space_group": "I4/mcm", "property": "orbital make-up of the electronic states", "method": {"name": "r²SCAN, with Löwdin's projections of the states", "program": "our DFT code", "known_error": "In our tests on 61 crystals, our DFT code and VASP agreed within 0.05 eV on a centre and 1 point on a share nine times in ten, but another choice of orbitals often changes a share by 10 to 60% of itself, and typically moves a centre by 0.1 eV, or by 0.3 for an early metal's d and 0.7 for a metal's p."}, "notes": ["Our DFT code projects the states on free atoms' orbitals, made orthogonal by Löwdin's method, and our own script averages over energy, so counts and shares are approximate.", "A shell's centre is the mean energy of the middle 80% of its filled states, over all its element's atoms, and its marks are the means around their 10% and 90% points. Its count includes its share of the bonds, so a formally empty shell has one too.", "Energies are from the Fermi level, and states are counted down to −17 eV. A shell may have gaps between its marks, so its centre is a mean and needn't be a level. Weight in a distant band can pull a mark far out, and the centre too.", "Densities of states are of both spins, and are converged to about 5%, except beside narrow peaks and in dips. Those at the Fermi level are averaged over about 0.1 eV, so beside a steep edge they take in its tail.", "The rest of the states lies in shells that aren't named, such as most elements' outer s, or in no orbital, as between the atoms. Most metals' empty p shells aren't projected on, so their neighbours' counts and shares take in part of that weight."], "structure": {"cell": {"a": 5.7, "c": 10.436}, "sites": [["V", "4c", 0, 0, 0], ["V", "16l", 0.1565, 0.6565, 0.1333], ["Si", "4a", 0, 0, 0.25], ["C", "8h", 0.3537, 0.8537, 0]], "relaxed_in": "r²SCAN", "starting_structure": "a calculated one from the Open Quantum Materials Database"}, "values": {"filled_shells": {"V 3d": {"electrons_per_atom": 4.0, "centre_eV": -2.49, "lower_mark_eV": -6.1, "upper_mark_eV": -0.7}, "Si 3p": {"electrons_per_atom": 3.1, "centre_eV": -3.85, "lower_mark_eV": -6.0, "upper_mark_eV": -2.5}, "C 2p": {"electrons_per_atom": 3.3, "centre_eV": -4.71, "lower_mark_eV": -6.5, "upper_mark_eV": -2.6}}, "states_at_the_fermi_level_per_eV_per_atom": 0.39, "mean_states_per_eV_per_atom_in_ranges_from_the_fermi_level": {"−1.5 to 0 eV": 0.58, "−0.3 to 0 eV": 0.38, "0 to 0.3 eV": 0.44, "0 to 1.5 eV": 0.8}, "shares_at_the_fermi_level_percent": {"V 3d": 89, "C 2p": 5, "Si 3p": 1, "the rest": 4}, "states_at_the_fermi_level_per_eV_per_atom_of_its_element": {"V 3d": 0.56, "Si 3p": 0.044, "C 2p": 0.086}}, "ground_state": {"method": "r²SCAN", "program": "our DFT code", "energy_above_hull_meV_per_atom": 16, "magnetic_order": "none"}, "notes_on_the_results": {"notes": ["Within 1.5 eV of the Fermi level the density of states, per eV and atom and averaged over about 0.1 eV, is highest (1.14) at −1.35 eV. It stays above half of that from −2.12 to −0.93 eV. Within 1.5 eV of the Fermi level it is lowest (0.26) at −0.45 eV."]}, "run_times": {"this_property": ["Our DFT code, r²SCAN single point with density of states (16 atoms, 7×7×7 k-mesh, 13×13×13 k-mesh for the density of states): 21 s on 16 vCPUs (AMD EPYC)."]}}